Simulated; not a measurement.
{"material": "amorphous B₅₇Si₄₃ at 2.421 g/cm³", "family": "covalent amorphous films", "design": {"base": "Si", "second": "B", "second_percent": 57, "third": null, "third_percent": 0, "fourth": null, "fourth_percent": 0, "packing": 102}, "nominal_atomic_percent": {"B": 57.0, "Si": 43.0}, "method": "One cell of this glass, which learned potentials quenched from the melt and DFT then relaxed. One cell's values scatter about the glass's. Springs hindered gas molecules from forming while it was hot, and where there is Si they also hinder any O from bonding to C or H. The density is an input. So fast a quench leaves far more dangling bonds than a real film has, and the composition may really crystallise or unmix. VASP then calculated the cells in r²SCAN+rVV10 at one k-point, without spin. A cell counts as relaxed if no force is over 0.15 eV/Å. A learned potential proposes how the ions follow a strain or a field, and directions in which it slides are pinned. That can leave one cell's modulus a fifth too high. The moduli are Voigt's averages, an upper bound. Neighbours are counted within 0.4 Å of the sum of their covalent radii but not across four-membered rings, and their means are over the atoms other than hydrogen. The mean bond length averages each kind of bond's median, and leaves out bonds to hydrogen. The formation energy is from the elements' crystals and molecules, whose runs had their own cutoff and k-meshes, with no correction. The electrons' responses are plain r²SCAN's. The spectrum is of independent electrons on a finer mesh, with the empty bands raised by HSE06's shift. The index is at 633 nm, from ε∞ in a finite field, with that spectrum's dispersion. A defect's absorption can pull a cell's index below √ε∞.", "check_against_measurements": {"summary": "Against measurements on deposited films, at their measured densities, this method's mean error, and its root-mean-square error in a change, were: Young's modulus 15% high and 31% (9 cases, and 4 with no value); index 31% high and 76% (10 cases, and 7 with no value); dielectric constant κ 4% low and 23% (13 cases, and 1 with no value). Over amorphous materials of all sorts, they were 1% high and 2% for 50 bond lengths, and 1% high and 13% for 53 coordination numbers. The index did no better than predicting no change. No formation energy or thermal conductivity was compared.", "properties": {"Young's modulus": {"bar": "missed, with an error in a change of 31%, against a bar of 22% and 143% for predicting no change", "least_change_taken_as_resolved": "37%"}, "dielectric constant κ": {"bar": "missed, with an error in a change of 23%, against a bar of 15% and 40% for predicting no change", "least_change_taken_as_resolved": "27%"}, "mean bond length": {"bar": "missed, with an error in a change of 2.7% among films, against a bar of 2% and 22% for predicting no change", "least_change_taken_as_resolved": "4%"}, "mean coordination number": {"bar": "missed, with an error in a change of 13% (15% among films), against a bar of 10% and 69% for predicting no change", "least_change_taken_as_resolved": "17%"}}, "failed": {"refractive index": "an error in a change of 76%, against a bar of 3.5% and 18% for predicting no change"}}, "atoms_in_the_cell": {"B": 58, "Si": 44}, "density_g_per_cm3": 2.421, "youngs_modulus_gpa": 170.973, "mean_coordination": 4.98, "mean_bond_length_angstrom": 1.993, "formation_energy_ev_per_atom": 0.276, "pressure_gpa": -2.893, "bulk_modulus_gpa": 105.345, "shear_modulus_gpa": 69.529, "hse06_gap_between_levels_at_gamma_ev": 0.282, "failures": ["It gave no response to a field. Its gap in r²SCAN is under 0.25 eV, which is too narrow for a finite field."], "structure_from_the_learned_potential": {"cubic_cell_side_angstrom": 10.851, "positions_angstrom": {"B": [[2.887, 0.555, 7.835], [9.221, 5.705, 1.773], [6.115, 10.746, 7.432], [7.01, 10.407, 5.803], [5.696, 6.823, 7.087], [8.397, 6.123, 0.256], [3.869, 5.336, 8.831], [6.23, 5.711, 2.237], [8.49, 2.084, 5.996], [1.631, 9.715, 2.68], [7.733, 9.829, 7.222], [6.778, 2.381, 5.975], [9.552, 7.175, 8.197], [6.991, 4.263, 3.206], [7.534, 2.466, 7.674], [3.87, 10.617, 1.153], [5.881, 0.879, 5.737], [5.68, 3.86, 2.13], [8.874, 9.355, 0.407], [6.764, 6.968, 5.765], [9.964, 5.235, 5.642], [6.588, 1.251, 8.686], [7.175, 2.873, 2.147], [8.005, 5.609, 3.032], [5.505, 0.05, 0.737], [7.461, 1.046, 5.012], [6.654, 6.165, 0.486], [8.731, 3.971, 2.216], [5.523, 5.614, 5.901], [7.715, 6.714, 1.744], [4.143, 6.368, 4.911], [5.414, 5.2, 7.76], [5.776, 9.023, 2.929], [9.849, 10.386, 4.761], [3.149, 7.203, 6.108], [1.324, 0.712, 8.513], [5.868, 1.702, 7.243], [0.322, 4.127, 8.482], [9.087, 4.543, 0.448], [2.623, 5.637, 5.436], [5.592, 4.835, 0.694], [8.078, 3.177, 0.689], [9.762, 10.799, 0.797], [4.194, 7.926, 7.373], [4.926, 6.772, 8.556], [4.075, 4.651, 5.016], [6.319, 3.23, 0.589], [10.545, 9.426, 10.772], [9.221, 1.517, 7.41], [8.344, 1.242, 8.869], [3.953, 4.017, 7.705], [9.039, 10.718, 7.992], [7.42, 10.583, 8.761], [6.566, 10.279, 2.014], [7.353, 4.581, 10.507], [2.952, 4.043, 6.199], [4.94, 10.567, 2.539], [8.807, 0.197, 6.047]], "Si": [[5.494, 1.721, 10.402], [4.984, 7.089, 3.156], [8.56, 6.415, 4.828], [0.731, 5.964, 4.596], [3.99, 8.869, 5.485], [9.628, 5.233, 7.674], [9.998, 3.273, 5.287], [6.235, 3.989, 5.024], [0.952, 8.39, 1.253], [8.996, 8.693, 4.175], [4.234, 3.258, 3.449], [10.217, 2.753, 3.043], [1.653, 2.674, 5.413], [6.412, 8.746, 4.805], [0.325, 6.215, 2.196], [7.015, 9.574, 10.444], [2.61, 0.498, 5.715], [4.302, 9.941, 7.998], [9.131, 7.673, 10.063], [10.812, 3.821, 10.43], [2.674, 7.158, 8.473], [9.755, 0.475, 2.815], [10.834, 10.033, 8.735], [4.199, 2.09, 8.324], [3.518, 8.927, 2.374], [1.32, 7.99, 5.595], [7.972, 7.838, 7.211], [4.499, 0.974, 4.253], [9.13, 1.665, 10.668], [2.099, 0.581, 1.626], [2.06, 4.89, 7.79], [1.661, 4.478, 1.117], [3.006, 7.57, 0.133], [7.323, 4.384, 8.426], [0.643, 0.844, 10.564], [7.945, 8.678, 2.089], [1.89, 2.75, 2.781], [0.451, 8.006, 7.737], [0.224, 2.253, 7.743], [3.698, 5.254, 0.021], [7.488, 1.038, 2.974], [4.284, 9.497, 10.367], [5.825, 7.561, 10.175], [0.959, 10.044, 4.549]]}}, "structure_relaxed_by_dft": {"cubic_cell_side_angstrom": 10.851, "positions_angstrom": {"B": [[2.843, 0.482, 7.896], [9.227, 5.706, 1.768], [6.097, 10.704, 7.499], [6.94, 10.425, 5.818], [5.703, 6.812, 7.06], [8.435, 6.094, 0.26], [3.849, 5.376, 8.763], [6.237, 5.649, 2.208], [8.474, 2.059, 6.036], [1.758, 9.962, 2.675], [7.736, 9.829, 7.16], [6.736, 2.374, 6.007], [9.554, 7.215, 8.178], [6.991, 4.226, 3.207], [7.51, 2.42, 7.726], [4.137, 0.213, 0.815], [5.823, 0.925, 5.788], [5.655, 3.755, 2.137], [8.998, 9.274, 0.44], [6.732, 6.946, 5.697], [9.929, 5.214, 5.631], [6.561, 1.148, 8.742], [7.12, 2.779, 2.141], [7.988, 5.562, 3.031], [5.744, 10.654, 0.593], [7.362, 1.073, 5.037], [6.658, 6.086, 0.464], [8.746, 3.949, 2.237], [5.451, 5.623, 5.834], [7.742, 6.678, 1.72], [4.062, 6.374, 4.804], [5.404, 5.207, 7.723], [5.738, 8.906, 2.87], [9.775, 10.398, 4.751], [3.099, 7.27, 6.016], [1.328, 0.772, 8.643], [5.844, 1.693, 7.339], [0.258, 4.163, 8.471], [9.071, 4.47, 0.459], [2.54, 5.652, 5.38], [5.606, 4.757, 0.661], [8.076, 3.102, 0.709], [9.879, 10.722, 0.845], [4.263, 7.983, 7.26], [4.9, 6.781, 8.53], [4.015, 4.676, 4.992], [6.278, 3.103, 0.639], [10.684, 9.296, 10.839], [9.189, 1.518, 7.461], [8.313, 1.152, 8.924], [3.893, 3.999, 7.663], [9.043, 10.691, 8.028], [7.459, 10.51, 8.731], [6.704, 10.17, 2.032], [7.332, 4.502, 10.516], [2.842, 4.101, 6.156], [5.086, 10.402, 2.205], [8.76, 0.189, 6.044]], "Si": [[5.377, 1.65, 10.424], [4.815, 7.065, 2.743], [8.533, 6.388, 4.86], [0.663, 6.013, 4.609], [4.321, 8.476, 5.089], [9.572, 5.253, 7.677], [9.903, 3.287, 5.288], [6.251, 4.006, 5.04], [1.165, 8.451, 1.387], [9.039, 8.652, 4.19], [4.12, 3.233, 3.435], [10.346, 2.749, 3.05], [1.387, 2.754, 5.727], [6.605, 8.802, 4.71], [0.335, 6.287, 2.211], [7.187, 9.429, 10.328], [2.337, 0.679, 5.877], [4.283, 9.885, 8.053], [9.189, 7.645, 10.08], [10.786, 3.804, 10.409], [2.631, 7.129, 8.035], [9.76, 0.478, 2.819], [10.826, 10.002, 8.861], [4.091, 2.098, 8.314], [3.582, 10.001, 3.446], [1.289, 8.089, 5.497], [7.958, 7.816, 7.158], [4.266, 1.126, 4.557], [9.081, 1.547, 10.718], [2.258, 0.707, 1.483], [2.006, 4.846, 7.79], [1.651, 4.607, 0.97], [3.335, 7.495, 0.83], [7.316, 4.352, 8.431], [0.619, 0.912, 10.607], [8.055, 8.616, 2.084], [1.906, 2.869, 2.48], [0.431, 8.107, 7.646], [0.187, 2.249, 7.834], [3.713, 5.312, 10.804], [7.447, 1.001, 3.022], [4.267, 9.392, 10.409], [5.893, 7.508, 10.116], [0.909, 10.193, 4.535]]}}, "run_times": ["melt and quenches on learned NEPs in LAMMPS, and an anneal on PET-MAD-S 1.6, 6 runs (98 to 102 atoms): 4,751 to 5,725 s each on 4 vCPUs (AMD EPYC).", "r²SCAN+rVV10 relaxation in VASP, 6 runs (98 to 102 atoms): 292 to 732 s each on 16 vCPUs (AMD EPYC, Intel Xeon).", "r²SCAN response to a field in VASP, with no result, 3 runs: 25 to 36 s each on 16 vCPUs (AMD EPYC, Intel Xeon).", "r²SCAN+rVV10 elastic constants in VASP, 6 runs (98 to 102 atoms): 458 to 755 s each on 16 vCPUs (AMD EPYC, Intel Xeon).", "HSE06 levels in VASP, 4 runs (98 to 102 atoms): 42 to 210 s each on 16 vCPUs (AMD EPYC, Intel Xeon).", "r²SCAN optical spectrum in VASP, 4 runs (98 to 102 atoms): 178 to 217 s each on 16 vCPUs (AMD EPYC, Intel Xeon).", "r²SCAN response to a field in VASP (102 atoms): 1,273 s on 16 vCPUs (AMD EPYC).", "r²SCAN+rVV10 force constants in VASP (102 atoms): 732 s on 16 vCPUs (AMD EPYC)."]}